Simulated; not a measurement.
{"material": "amorphous SiO₂/largely crystalline HfO₂ with an oxide layer of 75% Ga and 25% Tl", "family": "dipole layers between amorphous silica and largely crystalline hafnia", "design": {"dopant": "Tl", "codopant": "Ga", "share": 75}, "added_cations_1e14_per_cm2": {"Ga": 5.44, "Tl": 1.81}, "method": "Learned potentials made this structure. NEP89 quenched the two films, and PET-MAD relaxed them, and then, with every mass set to 25 u, melted the middle of the stack at 5000 K, held it at 3200 K for 4.5 ps, cooled it to 1400 K in 9 ps and then to 100 K, and relaxed it. r²SCAN at 500 eV (PAW, Γ point, dipole correction) then relaxed it for up to 12 steps, towards 0.12 eV/Å. Atoms tagged 0 stayed where the potentials put them, and those tagged 2 moved as one body. The undoped stacks' and crystalline oxides' values were calculated beforehand in the DFT code, with the same PAW files. A threshold shift is the vacuum step of a blank, which is the same stack with a layer of HfO₂, less this stack's.", "check_against_measurements": "This method missed its check: for six elements, differences between mean shifts were 0.32 V off, where 0.25 was allowed and predicting no change gives 0.44. That supports a large change's direction, and not its size. The other quantities are unchecked. No measured shift was compared for Ga. No measured shift was compared for Tl.", "limits": "There is no silicon channel, gate metal or fixed charge, and the layer was put at the interface by hand. The potentials have no explicit long-range electrostatics. PET-MAD's energies favour large dipoles more than r²SCAN's do, so it probably exaggerates differences between layers. The slab's free faces can set its gap. The melt's height is fixed by an assumed volume for each oxide, which the added thickness mostly repeats.", "note": "This is one small glass. Its step scatters from glass to glass by 0.6 to 1.2 V, depending on the layer, so only the mean of many is a prediction. A state's shares are as the DFT code divides it among the atoms, and another division would give other shares.", "zero_of_the_shifts": "The blank only adds HfO₂ to HfO₂, which should shift nothing, yet its vacuum step lies 0.26 ± 0.05 V from that of the stack with no layer, for an unknown cause. So the zero of these shifts is unsure by about that much, and those from the blank were mostly more negative than the measured ones.", "threshold_shift_of_all_cells_V": {"mean": -0.435, "standard_error": 0.077, "cells": 125, "mean_from_the_stack_with_no_layer": -0.174}, "r2SCAN": {"vacuum_step_hafnia_less_silica_eV": -3.021, "slab_gap_eV": 2.064, "highest_filled_state_shares": {"Si": 0.04, "O": 0.86, "Hf": 0.0, "Ga": 0.0, "Tl": 0.1}, "lowest_empty_state_shares": {"Si": 0.0, "O": 0.39, "Hf": 0.61, "Ga": 0.0, "Tl": 0.0}, "threshold_shift_V": 1.78, "largest_force_left_eV_per_angstrom": 0.074, "dopants": {"Ga": {"effective_coordination_number": 3.94, "oxygen_bond_angstrom": 1.866, "share_of_its_oxygens_on_Si": 0.57, "share_of_its_oxygens_on_Hf": 0.48}, "Tl": {"effective_coordination_number": 2.44, "oxygen_bond_angstrom": 2.49, "share_of_its_oxygens_on_Si": 1.0, "share_of_its_oxygens_on_Hf": 0.0}}, "Si_O_Si_bridges": 38, "oxygens_on_one_Si": 20, "O_O_bonds": 0}, "structure_from_the_learned_potentials": {"cell_angstrom": [10.5, 10.5, 29.0], "elements": "Si Si O O O O Si Si O Si Si Si O O Si O O O O O Si Si Si O Si Si O O Si Si O Si O O O O O Si Si O O O O O O O O O O O Si O Si O O O Si O O O Si O O O O O O O O Si Si O O O O O Hf Hf Hf O O O Hf O O O O O Hf O Hf O Hf O O O O Hf O O Hf O Hf Hf Hf O O Hf Hf O Hf O O O O O Hf O O O O O Hf Hf Hf O Hf O Hf O O O O O O Hf O O O O O Hf O Hf Ga O O O O O Ga O O Ga O Ga Tl O Ga Ga Tl O", "tags": "111011101000100000101010100111110001000011100110010010100101111001100101112111111212122221212121122212221112112222121112212121122211112222221121111111111111111111", "positions_angstrom": [[10.438, 0.716, 10.824], [7.884, 1.24, 9.204], [2.428, 5.828, 9.669], [2.651, 1.291, 7.301], [9.84, 9.712, 10.925], [7.694, 8.199, 10.334], [2.615, 8.202, 12.479], [8.625, 1.405, 6.192], [5.008, 5.021, 16.492], [2.862, 2.906, 7.232], [1.826, 6.92, 8.584], [10.411, 3.842, 6.142], [0.329, 9.968, 14.29], [6.499, 3.457, 7.465], [7.624, 4.631, 7.509], [4.256, 3.054, 6.31], [7.015, 5.874, 6.685], [8.949, 10.359, 5.769], [7.393, 10.404, 11.818], [7.37, 8.236, 5.643], [8.371, 9.228, 11.493], [3.783, 0.12, 7.339], [3.547, 4.568, 9.928], [3.461, 9.398, 6.308], [4.002, 5.582, 15.336], [7.291, 8.768, 8.85], [8.755, 1.414, 7.835], [7.801, 1.893, 13.62], [7.268, 2.355, 15.027], [6.827, 3.976, 10.062], [5.778, 1.733, 15.213], [10.29, 8.556, 13.681], [2.096, 7.242, 5.438], [6.136, 8.044, 7.96], [7.091, 1.838, 5.706], [9.847, 7.717, 15.036], [9.135, 4.276, 7.055], [0.604, 6.722, 5.926], [6.324, 7.329, 6.496], [3.176, 3.6, 8.69], [8.11, 1.981, 16.375], [0.026, 1.691, 12.111], [5.256, 4.595, 9.995], [7.843, 4.937, 9.073], [9.776, 2.42, 5.56], [3.706, 4.429, 14.187], [1.505, 8.406, 9.157], [1.421, 3.504, 6.725], [3.222, 7.095, 7.761], [6.785, 2.366, 9.62], [3.409, 7.758, 6.283], [8.639, 8.682, 7.89], [6.612, 4.839, 16.47], [4.869, 7.239, 5.774], [2.94, 9.146, 11.175], [10.0, 7.893, 5.661], [8.78, 8.806, 6.242], [1.371, 0.446, 10.011], [7.026, 10.352, 9.097], [8.881, 8.43, 12.848], [0.181, 4.376, 14.438], [3.337, 6.786, 12.288], [3.09, 4.01, 11.366], [5.224, 0.85, 7.114], [3.758, 9.966, 8.8], [7.311, 6.354, 16.277], [1.142, 5.365, 13.615], [0.204, 5.249, 5.305], [0.657, 6.54, 7.543], [2.384, 9.656, 9.762], [5.748, 2.313, 6.593], [4.779, 6.915, 14.847], [9.418, 4.077, 13.491], [6.345, 2.469, 20.029], [7.954, 2.471, 23.69], [6.863, 4.104, 17.887], [7.1, 9.461, 18.1], [10.391, 4.286, 19.57], [4.752, 7.445, 19.58], [5.874, 7.766, 17.995], [6.031, 0.83, 17.946], [2.704, 5.975, 23.683], [10.098, 7.545, 19.488], [10.396, 2.474, 23.632], [1.293, 4.151, 18.115], [7.956, 5.969, 23.685], [2.697, 9.474, 23.687], [10.349, 7.726, 21.676], [9.1, 7.723, 23.262], [2.803, 9.73, 16.308], [6.513, 9.47, 22.162], [3.82, 5.54, 19.207], [9.101, 0.72, 23.264], [1.047, 6.063, 20.026], [7.627, 4.217, 21.873], [3.202, 7.728, 18.228], [8.522, 0.342, 18.743], [3.848, 0.722, 23.262], [5.1, 0.721, 21.678], [7.629, 0.718, 21.876], [2.22, 6.009, 18.001], [5.1, 7.72, 21.675], [3.848, 7.724, 23.259], [3.85, 4.223, 23.264], [10.26, 0.862, 19.548], [0.655, 7.416, 17.756], [1.094, 2.452, 20.071], [1.264, 5.976, 22.156], [2.395, 2.431, 18.254], [6.304, 9.536, 19.96], [6.514, 5.97, 22.161], [7.628, 7.722, 21.874], [5.1, 4.221, 21.679], [10.351, 0.722, 21.677], [9.208, 2.707, 19.285], [10.396, 5.975, 23.629], [2.323, 9.531, 18.265], [9.3, 5.758, 18.793], [3.704, 9.498, 19.841], [2.378, 7.726, 21.868], [2.379, 0.725, 21.871], [0.689, 9.401, 19.809], [6.513, 2.468, 22.162], [7.552, 2.236, 18.246], [1.261, 9.475, 22.157], [10.085, 5.075, 15.835], [4.878, 0.767, 19.653], [10.392, 9.475, 23.632], [1.264, 2.474, 22.159], [2.702, 2.474, 23.688], [1.018, 3.065, 14.919], [8.708, 8.228, 18.143], [6.121, 5.916, 20.113], [2.622, 5.838, 16.116], [5.138, 9.47, 23.63], [9.101, 4.219, 23.26], [5.144, 2.47, 23.636], [5.146, 5.974, 23.635], [7.949, 9.471, 23.695], [2.378, 4.224, 21.873], [3.922, 2.71, 19.52], [9.405, 6.711, 16.582], [10.35, 4.22, 21.674], [4.482, 0.645, 16.156], [2.088, 10.13, 14.594], [7.588, 3.85, 11.491], [3.21, 9.042, 13.704], [7.07, 4.004, 15.174], [3.224, 1.126, 14.518], [3.565, 0.658, 18.101], [5.805, 7.688, 16.089], [1.056, 0.826, 18.05], [6.055, 9.5, 16.195], [5.143, 4.249, 19.756], [0.997, 8.0, 12.736], [2.787, 2.885, 14.855], [7.533, 5.838, 12.978], [3.445, 2.609, 16.582], [8.939, 2.663, 12.407], [2.62, 5.185, 12.639], [5.408, 1.039, 12.06], [9.155, 1.525, 10.164]]}, "structure_after_r2SCAN": {"cell_angstrom": [10.5, 10.5, 29.0], "elements": "Si Si O O O O Si Si O Si Si Si O O Si O O O O O Si Si Si O Si Si O O Si Si O Si O O O O O Si Si O O O O O O O O O O O Si O Si O O O Si O O O Si O O O O O O O O Si Si O O O O O Hf Hf Hf O O O Hf O O O O O Hf O Hf O Hf O O O O Hf O O Hf O Hf Hf Hf O O Hf Hf O Hf O O O O O Hf O O O O O Hf Hf Hf O Hf O Hf O O O O O O Hf O O O O O Hf O Hf Ga O O O O O Ga O O Ga O Ga Tl O Ga Ga Tl O", "tags": "111011101000100000101010100111110001000011100110010010100101111001100101112111111212122221212121122212221112112222121112212121122211112222221121111111111111111111", "positions_angstrom": [[10.436, 0.701, 10.9], [7.888, 1.234, 9.187], [2.442, 5.831, 9.676], [2.651, 1.291, 7.301], [9.836, 9.716, 11.15], [7.753, 8.167, 10.302], [2.757, 8.13, 12.456], [8.625, 1.405, 6.192], [5.138, 4.914, 16.551], [2.862, 2.906, 7.232], [1.826, 6.92, 8.584], [10.411, 3.842, 6.142], [0.392, 9.859, 14.144], [6.499, 3.457, 7.465], [7.624, 4.631, 7.509], [4.256, 3.054, 6.31], [7.015, 5.874, 6.685], [8.949, 10.359, 5.769], [7.274, 10.029, 12.11], [7.37, 8.236, 5.643], [8.381, 9.068, 11.575], [3.783, 0.12, 7.339], [3.554, 4.567, 9.927], [3.461, 9.398, 6.308], [4.088, 5.448, 15.417], [7.291, 8.768, 8.85], [8.755, 1.414, 7.835], [7.916, 1.875, 13.616], [7.334, 2.253, 15.026], [6.843, 3.98, 10.066], [5.849, 1.608, 15.218], [10.408, 8.396, 13.598], [2.096, 7.242, 5.438], [6.136, 8.044, 7.96], [7.091, 1.838, 5.706], [10.022, 7.631, 15.027], [9.135, 4.276, 7.055], [0.604, 6.722, 5.926], [6.324, 7.329, 6.496], [3.176, 3.6, 8.69], [8.144, 1.855, 16.4], [0.045, 1.794, 12.089], [5.271, 4.586, 10.013], [7.843, 4.937, 9.073], [9.776, 2.42, 5.56], [3.804, 4.328, 14.239], [1.506, 8.399, 9.18], [1.421, 3.504, 6.725], [3.222, 7.095, 7.761], [6.815, 2.371, 9.632], [3.409, 7.758, 6.283], [8.639, 8.682, 7.89], [6.747, 4.76, 16.48], [4.869, 7.239, 5.774], [3.043, 9.083, 11.156], [10.0, 7.893, 5.661], [8.78, 8.806, 6.242], [1.369, 0.381, 10.106], [7.026, 10.352, 9.097], [9.006, 8.115, 12.793], [0.265, 4.358, 14.486], [3.507, 6.721, 12.302], [3.102, 3.988, 11.367], [5.224, 0.85, 7.114], [3.758, 9.966, 8.8], [7.419, 6.284, 16.267], [1.302, 5.328, 13.735], [0.204, 5.249, 5.305], [0.657, 6.54, 7.543], [2.408, 9.63, 9.78], [5.748, 2.313, 6.593], [4.793, 6.825, 14.948], [9.494, 4.168, 13.523], [6.395, 2.411, 20.076], [7.992, 2.385, 23.743], [7.054, 4.046, 17.896], [7.167, 9.388, 18.136], [10.46, 4.205, 19.605], [4.848, 7.386, 19.616], [6.008, 7.645, 18.056], [6.091, 0.754, 18.007], [2.742, 5.889, 23.737], [10.165, 7.479, 19.524], [10.434, 2.387, 23.686], [1.389, 4.071, 18.196], [7.994, 5.883, 23.738], [2.736, 9.388, 23.741], [10.388, 7.64, 21.73], [9.139, 7.636, 23.316], [2.801, 9.654, 16.318], [6.552, 9.384, 22.216], [3.878, 5.477, 19.3], [9.14, 0.634, 23.318], [1.108, 5.988, 20.092], [7.665, 4.131, 21.927], [3.339, 7.647, 18.228], [8.571, 0.261, 18.827], [3.886, 0.636, 23.316], [5.138, 0.634, 21.732], [7.667, 0.632, 21.93], [2.296, 5.945, 18.088], [5.138, 7.634, 21.729], [3.886, 7.637, 23.313], [3.888, 4.136, 23.318], [10.325, 0.777, 19.592], [0.772, 7.396, 17.819], [1.158, 2.356, 20.13], [1.302, 5.889, 22.21], [2.445, 2.328, 18.266], [6.36, 9.425, 20.005], [6.552, 5.883, 22.215], [7.666, 7.636, 21.928], [5.138, 4.135, 21.733], [10.389, 0.636, 21.73], [9.295, 2.624, 19.287], [10.435, 5.888, 23.683], [2.376, 9.417, 18.279], [9.412, 5.696, 18.819], [3.756, 9.407, 19.881], [2.416, 7.64, 21.922], [2.417, 0.639, 21.925], [0.766, 9.324, 19.887], [6.551, 2.382, 22.216], [7.622, 2.157, 18.264], [1.3, 9.389, 22.211], [10.19, 5.022, 15.918], [4.925, 0.677, 19.683], [10.43, 9.389, 23.686], [1.303, 2.388, 22.213], [2.741, 2.388, 23.742], [1.049, 3.002, 14.944], [8.8, 8.175, 18.174], [6.182, 5.819, 20.171], [2.722, 5.648, 16.237], [5.177, 9.384, 23.684], [9.139, 4.133, 23.314], [5.183, 2.384, 23.69], [5.185, 5.888, 23.689], [7.987, 9.385, 23.749], [2.417, 4.138, 21.927], [3.971, 2.621, 19.543], [9.514, 6.683, 16.579], [10.389, 4.134, 21.728], [4.514, 0.568, 16.15], [2.132, 10.027, 14.565], [7.634, 3.88, 11.492], [3.309, 8.975, 13.704], [7.146, 3.9, 15.189], [3.253, 1.042, 14.536], [3.621, 0.552, 18.129], [5.859, 7.588, 16.154], [1.106, 0.735, 18.092], [6.066, 9.406, 16.279], [5.179, 4.162, 19.822], [1.144, 7.856, 12.686], [2.817, 2.808, 14.856], [7.383, 5.866, 12.963], [3.483, 2.515, 16.598], [8.986, 2.774, 12.431], [2.728, 5.152, 12.674], [5.395, 0.79, 11.994], [9.122, 1.401, 10.198]]}, "run_times": ["melt and quench of 2 cells with the learned potential PET-MAD, 64 runs (162 atoms): 3,101 to 7,456 s each on 4 vCPUs (AMD EPYC, Intel Xeon).", "r²SCAN relaxation, 126 runs (162 atoms): 112 to 1,014 s each on 16 vCPUs (AMD EPYC, Intel Xeon).", "HSE06 single point, 4 runs (162 atoms): 435 to 557 s each on 16 vCPUs (AMD EPYC)."]}